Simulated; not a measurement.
{"formula": "RbTmMgTe3", "space_group": "Cmcm", "property": "relaxed structure and formation energy", "method": {"name": "r²SCAN+rVV10", "program": "our DFT code"}, "notes": ["A learned potential took the relaxation's first steps, and DFT finished it. No distortion of lower symmetry was looked for, except any that an order of spins or orbitals brings, so the crystal may be unstable against one.", "The values with spin–orbit coupling rest on a further run, with no atom moved. All the others leave it out. In our tests on six compounds, our DFT code and VASP differed by 0.01 eV per atom on average in the coupling's effect on the formation energy.", "The hull is built from a list of measured and predicted phases of these elements, in the same method. Most of those were relaxed by a learned potential and then loosely by DFT, which in a few left the potential's cell as it was.", "A label such as Te1 counts that element's sites, in the structure's order.", "The formation energy is relative to bcc Rb, hcp Tm (taken without spin, though weak 5d moments would lower that metal by about 25 meV per atom in r²SCAN with 4f frozen), hcp Mg and trigonal Te.", "Our list of phases has no other structure of this formula, so none was compared.", "Tm is calculated as trivalent, with its 4f electrons held in the core, so their moment and levels are left out. Its PAW file is pslibrary's, regenerated with an added f projector that was set by agreement with VASP.", "Holding 4f in the core leaves false steps in formation energy from one lanthanide to the next. The energy above the hull mostly cancels these steps. A frozen 4f shell overstates the lanthanides' contraction. In our r²SCAN tests against measured cells, insulators' volumes were typically 2% too large with Pr or Nd and 1 to 2% too small with Dy to Tm, against 0.5% too large with Y, La or Lu. Tm's empty 4f level may really lie below the conduction band, and narrow the gap.", "The gap in r²SCAN+rVV10 is usually too narrow, unless a real 4f level lies inside it.", "With spin–orbit coupling a gap in r²SCAN+rVV10 is usually too narrow, so it needn't be nearer the real one than the gap without.", "Its values with spin–orbit coupling are our DFT code's without it, plus the changes that VASP finds in r²SCAN, since our DFT code can't add it with our PAW files that hold 4f electrons in the core."], "structure": {"cell": {"a": 4.447, "b": 16.007, "c": 11.654}, "sites": [["Rb", "4c", 0, 0.2524, 0.25], ["Tm", "4a", 0, 0, 0], ["Mg", "4c", 0, 0.5379, 0.25], ["Te", "4c", 0, 0.9333, 0.25], ["Te", "8f", 0, 0.3728, 0.5498]], "relaxed_in": "r²SCAN+rVV10", "before_relaxation": {"source": "a calculated one from the Alexandria database", "space_group": "Cmcm", "cell": {"a": 4.492, "b": 16.666, "c": 11.761}, "sites": [["Rb", "4c", 0, 0.2499, 0.25], ["Tm", "4a", 0, 0, 0], ["Mg", "4c", 0, 0.5334, 0.25], ["Te", "4c", 0, 0.9321, 0.25], ["Te", "8f", 0, 0.3779, 0.5514]]}}, "values": {"formation_energy_eV_per_atom": -1.415, "energy_above_hull_meV_per_atom": 7, "band_gap_eV": 2.03, "gap_is_direct": false, "least_direct_gap_eV": 2.12, "density_g_per_cm3": 5.3, "volume_Å3_per_atom": 34.57, "magnetic_order_without_4f_moments": "none", "formation_energy_with_spin_orbit_eV_per_atom": -1.402, "band_gap_with_spin_orbit_eV": 1.77, "least_direct_gap_with_spin_orbit_eV": 1.86, "dimensions_of_bonding": 3, "is_polar": false, "nearest_neighbours_Å": {"Mg–Te": 2.74, "Tm–Te": 3.07, "Rb–Te": 3.65}, "neighbours": {"Rb": "8 Te (2 at 3.65, 4 at 3.80 and 2 at 3.99 Å)", "Tm": "6 Te (4 at 3.07 and 2 at 3.10 Å) [TmTe₆ octahedron]", "Mg": "4 Te (2 at 2.74 and 2 at 2.78 Å) [MgTe₄ tetrahedron, angles 106 to 117°]", "Te1": "2 Mg at 2.78 Å (106° apart), 2 Tm at 3.10 Å and 2 Rb at 3.65 Å", "Te2": "1 Mg at 2.74 Å, 2 Tm at 3.07 Å and 3 Rb (2 at 3.80 and 1 at 3.99 Å)"}, "shortest_distances_of_other_pairs_Å": {"Tm–Mg": 3.71}, "lowest_mixture_of_other_formulas": [{"formula": "RbTmTe2", "space_group": "P6_3/mmc", "share_of_atoms": 0.667, "formation_energy_eV_per_atom": -1.619, "structure_is_by_analogy": true}, {"formula": "MgTe", "space_group": "P6_3mc", "share_of_atoms": 0.333, "formation_energy_eV_per_atom": -1.029, "structure_is_from": "the Materials Project"}], "energy_above_that_mixture_meV_per_atom": 7}, "notes_on_the_results": {"notes": ["Through its 6 Te, Tm shares edges with 2 Tm and 4 Mg, and corners with 2 Tm (Tm–Te–Tm 140°). Through its 4 Te, Mg shares edges with 4 Tm, and corners with 2 Mg (Mg–Te–Mg 106°). That count leaves out Rb.", "No moments survive from a start with parallel spins.", "The band gap is indirect, from Γ to the zone-boundary point k = (0, 1, 0). The least direct gap lies at the zone-boundary point k = (0, 1, 0). Here k is in the reciprocal axes of the conventional cell.", "In VASP's r²SCAN, the gap with spin–orbit coupling is 1.80 eV, against 2.06 eV without it. Its band edges weren't searched for again with spin–orbit coupling, so its gap with that may be too wide."], "on_the_method": {"known_error": "On compounds with a large volume per atom in our tests, it missed measured formation enthalpies by 0.06 eV per atom and volumes by 1.7% on average. Its competing phases and elements may have used any of our builds. Put on one zero, their energies agreed within 0.13 meV per atom in nine of ten, but about one magnetic run in fifty ended in another state."}}, "run_times": {"relaxation_and_ground_state": ["The learned potential PET-OMat, first guess at the structure, which DFT may not use (12 atoms): 9 s on 4 vCPUs (Intel Xeon).", "Our DFT code, r²SCAN+rVV10 single point, 2 runs (12 atoms): 26 s (24 k-points, spin-polarised) and 33 s (120 k-points) on 4 vCPUs (Intel Xeon).", "Our DFT code, r²SCAN+rVV10 relaxation (12 atoms, 24 k-points, 7 steps): 55 s on 4 vCPUs (Intel Xeon).", "Our DFT code, r²SCAN+rVV10 single point with band energies (12 atoms, 24 k-points, bands at 49 k-points): 15 s on 16 vCPUs (Intel Xeon).", "Our DFT code, r²SCAN+rVV10 single point with band energies (12 atoms, 24 k-points, bands at 8 k-points): 19 s on 4 vCPUs (Intel Xeon)."]}}